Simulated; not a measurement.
{"formula": "Y2Zr3Ir2", "space_group": "C2/m", "property": "plasma frequency and Fermi velocity", "method": {"name": "r²SCAN", "program": "The DFT code and BoltzTraP2 26.3.1", "known_error": "In our tests on 28 metals, its plasma frequencies missed the measured ones by 13% in the median and were mostly too high, most of all in the magnets Fe and FeSn, at 1.7 and 2.6 times the measured."}, "notes": ["BoltzTraP2 interpolated the bands from 908 irreducible k-points. The sums over the Fermi surface are at 300 K, without spin–orbit coupling. The plasma frequency is Drude's, unscreened. All electrons are taken to have one mean free path λ, which isn't calculated. Correlations that make electrons heavier are left out."], "structure": {"cell": {"a": 11.742, "b": 3.71, "c": 8.268, "beta": 116.37}, "sites": [["Y", "4i", 0.3521, 0, 0.1996], ["Zr", "2a", 0, 0, 0], ["Zr", "4i", 0.1218, 0, 0.4406], ["Ir", "4i", 0.3405, 0, 0.7631]], "relaxed_in": "r²SCAN", "starting_structure": "a calculated one from the Alexandria database"}, "values": {"plasma_frequency_eV": 3.05, "rms_fermi_velocity_1e5_m_per_s": 2.98, "resistivity_times_mean_free_path_1e-16_ohm_m2": 16.8, "lowest_plasma_frequency_eV": 2.41, "highest_plasma_frequency_eV": 3.43, "resistivity_times_mean_free_path_along_best_axis_1e-16_ohm_m2": 13.2, "resistivity_times_mean_free_path_along_worst_axis_1e-16_ohm_m2": 27.4}, "ground_state": {"method": "r²SCAN", "program": "dft", "energy_above_hull_meV_per_atom": 85, "magnetic_order": "none"}, "notes_on_the_results": {"notes": ["The plasma frequency is 3.43 eV along b, 3.21 at 17° from the normal to the ab plane and 2.41 at 17° from a, with a root mean square of 3.05. On their own k-mesh, these sums have 0.92 states per eV and atom at the Fermi level.", "The resistivity times λ is 13.2 × 10⁻¹⁶ Ω m² along b, 15.1 at 21° from the normal to the ab plane and 27.4 at 5° from [10−1], with a harmonic mean of 16.8."]}, "run_times": {"this_property": ["r²SCAN single point with band energies, 5 runs (7 atoms, 288 k-points): from 10 s (bands at 124 k-points) to 20 s (bands at 908 k-points) on 16 vCPUs (AMD EPYC), summing to 62 s.", "BoltzTraP2, band interpolation and Boltzmann transport, 3 runs (7 atoms, 7 bands): from 4 s (124 irreducible k-points) to 7 s (908 irreducible k-points) on 4 vCPUs (AMD EPYC), summing to 15 s.", "Together these used 18 vCPU-minutes."]}}